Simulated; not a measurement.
{"formula": "AgSeO4", "space_group": "Pnma", "property": "relaxed structure and formation energy", "method": {"name": "r²SCAN", "program": "dft", "known_error": "On oxides and halides in our tests, it missed measured formation enthalpies by 0.07 eV per atom and volumes by 1% on average. Its competing phases and elements may have used any of our builds. Put on one zero, their energies agreed within 0.13 meV per atom in nine of ten, but about one magnetic run in fifty ended in another state."}, "notes": ["A learned potential took the relaxation's first steps, and DFT finished it. No distortion of lower symmetry was looked for, except any that an order of spins or orbitals brings, so the crystal may be unstable against one.", "The hull is built from a list of measured and predicted phases of these elements, in the same method. Most of those were relaxed by a learned potential and then loosely by DFT, which in a few left the potential's cell as it was.", "In our tests the cohesive energies of 22 transition metals missed by 0.4 eV per atom on average, and a compound carries its elements' errors in proportion.", "A label such as O1 counts that element's sites, in the structure's order.", "The formation energy is relative to fcc Ag, trigonal Se and O₂ molecules.", "r²SCAN can choose the wrong magnetic order, or give one to a crystal that really has none."], "caution": "Some of these results are doubtful; see the notes after them.", "values": {"formation_energy_eV_per_atom": -0.476, "energy_above_hull_meV_per_atom": 20, "cohesive_energy_eV_per_atom": 3.27, "band_gap_eV": 0.5, "gap_is_direct": false, "least_direct_gap_eV": 0.63, "density_g_per_cm3": 4.69, "volume_Å3_per_atom": 14.79, "magnetic_order": "antiferromagnetic", "kind_of_order_is_decided_in_this_method": true, "net_moment_μB_per_formula_unit": 0.0, "dimensions_of_bonding": 3, "is_polar": false, "nearest_neighbours_Å": {"Se–O": 1.62, "Ag–O": 2.12}, "neighbours": {"Ag": "6 O (2 at 2.12, 2 at 2.19 and 2 at 2.59 Å) [AgO₆ octahedron, uneven bonds, angles 73 to 107°]", "Se": "4 O (1 at 1.62, 2 at 1.65 and 1 at 1.71 Å) [SeO₄ tetrahedron, angles 103 to 116°]", "O1": "1 Se at 1.62 Å and 2 Ag at 2.59 Å", "O2": "1 Se at 1.71 Å and 2 Ag at 2.19 Å", "O3": "1 Se at 1.65 Å and 1 Ag at 2.12 Å (Se–O–Ag 133°)"}, "shortest_distances_of_other_pairs_Å": {"Ag–Ag": 3.69}, "lowest_mixture_of_other_formulas": [{"formula": "Ag2SeO4", "space_group": "Fddd", "share_of_atoms": 0.583, "formation_energy_eV_per_atom": -0.54, "structure_is_from": "the Materials Project"}, {"formula": "SeO2", "space_group": "P4_2/mbc", "share_of_atoms": 0.25, "formation_energy_eV_per_atom": -0.705, "structure_is_from": "the Materials Project"}, {"formula": "O2", "space_group": "C2/m", "share_of_atoms": 0.167, "formation_energy_eV_per_atom": -0.028, "structure_is_from": "the Materials Project"}], "energy_above_that_mixture_meV_per_atom": 20}, "structure": {"cell": {"a": 9.139, "b": 7.383, "c": 5.261}, "sites": [["Ag", "4a", 0, 0, 0], ["Se", "4c", 0.1892, 0.25, 0.4499], ["O", "4c", 0.1296, 0.25, 0.7395], ["O", "4c", 0.3762, 0.25, 0.4394], ["O", "8d", 0.1454, 0.0603, 0.3023]], "relaxed_in": "r²SCAN", "before_relaxation": {"source": "a guess, made by putting other elements into another crystal's structure, and relaxing or resizing it with learned potentials", "space_group": "Pnma", "cell": {"a": 9.109, "b": 7.449, "c": 5.355}, "sites": [["Ag", "4a", 0, 0, 0], ["Se", "4c", 0.1942, 0.25, 0.4216], ["O", "4c", 0.1108, 0.25, 0.6877], ["O", "4c", 0.3828, 0.25, 0.4438], ["O", "8d", 0.1659, 0.0638, 0.2598]]}}, "notes_on_the_results": {"notes": ["Through its 6 O, Ag shares edges with 2 Ag, and corners with 6 Se. Through its 4 O, Se shares corners with 6 Ag.", "Learned potentials relaxed some other structures of this formula and put them higher, and DFT didn't calculate them, so one may still be lower.", "The band gap is indirect, from Γ to the zone-boundary point k = (0, 0.5, 0). The least direct gap lies at a point near k = (0.27, 0.23, 0.02). Here k is in the reciprocal axes of the conventional cell.", "Without a U, the gap in r²SCAN of a compound with moments on an open d shell can be several times too narrow."]}, "run_times": {"relaxation_and_ground_state": ["The learned potential PET-MAD, first guess at the structure, which DFT may not use (24 atoms): 26 s on 4 vCPUs (AMD EPYC).", "r²SCAN single point, 7 runs (24 atoms): from 18 s (24 k-points, spin-polarised) to 25 s (45 k-points, spin-polarised) on 4 vCPUs (AMD EPYC), summing to 2.5 min.", "r²SCAN single point, 26 runs: from 9 s (24 atoms, 90 k-points, spin-polarised, light settings) to 38 s (48 atoms, 48 k-points, spin-polarised, light settings) on 16 vCPUs (AMD EPYC), summing to 10 min.", "r²SCAN relaxation, 7 runs (spin-polarised): from 30 s (48 atoms, 36 k-points, 2 steps) to 77 s (24 atoms, 96 k-points, 10 steps) on 16 vCPUs (AMD EPYC), summing to 6.4 min.", "r²SCAN single point with band energies, 3 runs (24 atoms, 128 k-points, spin-polarised): from 25 s (bands at 20 k-points) to 45 s (bands at 131 k-points) on 16 vCPUs (AMD EPYC), summing to 1.7 min.", "Together these used 5.0 vCPU-hours."]}}